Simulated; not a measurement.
{"formula": "Ce2Ir3Ge5", "space_group": "Ibam", "property": "Bader charges", "method": {"name": "r²SCAN, with Bader's analysis of the density", "program": "our DFT code", "known_error": "In our tests on over 100 crystals, our DFT code's and VASP's mean charges of an element differed by 0.01 e in the median, and by about 0.3 e at most, in perchlorates, where our DFT code's match a calculation with all the electrons."}, "notes": ["Sites are numbered by element in the order of the structure's list, and are given only where an element's atoms differ by 0.05 e or more.", "A Bader charge is not an oxidation state: in a salt it's usually smaller, and in an alloy it also counts how the atoms share the space.", "Our own script averages the atoms' charges, and gives any maximum of the density on a bond between two like atoms of a non-metal or metalloid to those atoms.", "Electrons between the atoms, as in an electride, count as an atom's unless the density has a maximum there.", "The values leave out spin–orbit coupling.", "The remaining notes are on the crystal's structure and ground state.", "r²SCAN leaves the 4f electron of trivalent Ce at the Fermi level, which can make an insulator a metal. A partly filled 4f shell has several states in r²SCAN, and a calculation can end in one that is up to 0.1 eV per atom above the lowest.", "r²SCAN can give a metal moments that are too large, or that the real one lacks, and can choose the wrong order."], "caution": "The crystal's structure or ground state is in some doubt; see the notes after the results.", "values": {"mean_charges_e": {"Ce": 1.58, "Ir": -1.14, "Ge": 0.05}, "charges_of_unlike_sites_e": {"Ir1": -0.93, "Ir2": -1.25, "Ge1": 0.15, "Ge2": 0.06, "Ge3": 0.0}, "mean_basin_volumes_Å3": {"Ce": 19.7, "Ir": 21.9, "Ge": 16.0}}, "structure": {"cell": {"a": 10.221, "b": 11.893, "c": 6.093}, "sites": [["Ce", "8j", 0.2295, 0.3677, 0], ["Ir", "4a", 0, 0, 0.25], ["Ir", "8j", 0.1109, 0.6411, 0], ["Ge", "4b", 0.5, 0, 0.25], ["Ge", "8g", 0, 0.2259, 0.25], ["Ge", "8j", 0.158, 0.1011, 0]], "relaxed_in": "r²SCAN", "starting_structure": "a calculated one from the Materials Project"}, "ground_state": {"method": "r²SCAN", "program": "our DFT code", "energy_above_hull_meV_per_atom": 0, "magnetic_order": "antiferromagnetic", "kind_of_order_is_decided_in_this_method": false}, "notes_on_the_results": {"notes": ["The remaining notes are on the crystal's structure and ground state.", "The magnetic order is undecided, since the lowest states are too close to rank with confidence."]}, "run_times": {"this_property": ["Our DFT code, r²SCAN single point with Bader charges (20 atoms, 288 k-points, spin-polarised): 7.3 min on 16 vCPUs (AMD EPYC)."]}}